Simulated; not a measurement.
{"formula": "Bi3In5S12", "space_group": "Ia-3d", "property": "orbital make-up of the electronic states", "method": {"name": "r²SCAN+rVV10, with Löwdin's projections of the states", "program": "our DFT code", "known_error": "In our tests on 61 crystals, our DFT code and VASP agreed within 0.05 eV on a centre and 1 point on a share nine times in ten, but another choice of orbitals often changes a share by 10 to 60% of itself, and typically moves a centre by 0.1 eV, or by 0.3 for an early metal's d and 0.7 for a metal's p."}, "notes": ["Our DFT code projects the states on free atoms' orbitals, made orthogonal by Löwdin's method, and our own script averages over energy, so counts and shares are approximate.", "A shell's centre is the mean energy of the middle 80% of its filled states, over all its element's atoms, and its marks are the means around their 10% and 90% points. Its count includes its share of the bonds, so a formally empty shell has one too.", "Energies are from the valence-band top, and states are counted down to −17 eV. A shell may have gaps between its marks, so its centre is a mean and needn't be a level. Weight in a distant band can pull a mark far out, and the centre too.", "The shares of the highest filled and the lowest empty state are means over any states that are degenerate with them. Those within 0.3 eV can differ, since a flatter band nearby can outweigh that state.", "The rest of the states lies in shells that aren't named, such as most elements' outer s, or in no orbital, as between the atoms.", "These states are calculated without spin–orbit coupling, which would split Bi 6p and In 5p.", "The remaining notes are on the crystal's structure and ground state.", "Without spin–orbit coupling, the gap in r²SCAN+rVV10 of a compound of Pb, Bi or Po can be far wider than the real one, as it is in PbTe and Bi₂Te₃.", "With spin–orbit coupling a gap in r²SCAN+rVV10 is usually too narrow, so it needn't be nearer the real one than the gap without."], "caution": "The crystal's structure or ground state is in some doubt; see the notes after the results.", "values": {"filled_shells": {"Bi 6s": {"electrons_per_atom": 2.0, "centre_eV": -9.72, "lower_mark_eV": -12.6, "upper_mark_eV": -3.9}, "Bi 6p": {"electrons_per_atom": 2.0, "centre_eV": null, "lower_mark_eV": null, "upper_mark_eV": -1.4}, "In 5s": {"electrons_per_atom": 0.9, "centre_eV": -6.26, "lower_mark_eV": -12.6, "upper_mark_eV": -3.2}, "In 5p": {"electrons_per_atom": 1.6, "centre_eV": null, "lower_mark_eV": null, "upper_mark_eV": -1.2}, "S 3p": {"electrons_per_atom": 4.7, "centre_eV": -1.92, "lower_mark_eV": -4.6, "upper_mark_eV": -0.3}}, "shares_within_0.3_eV_of_the_valence_band_top_percent": {"S 3p": 95, "Bi 6s": 1, "In 5p": 1, "Bi 6p": 1, "the rest": 2}, "shares_within_0.3_eV_of_the_conduction_band_bottom_percent": {"Bi 6p": 52, "S 3p": 19, "In 5p": 7, "In 5s": 6, "the rest": 15}, "shares_of_the_highest_filled_state_percent": {"S 3p": 96, "Bi 6s": 1, "the rest": 2}, "shares_of_the_lowest_empty_state_percent": {"Bi 6p": 48, "S 3p": 15, "In 5s": 11, "In 5p": 8, "Bi 6s": 1, "the rest": 17}}, "structure": {"cell": {"a": 15.733}, "sites": [["Bi", "24c", 0.125, 0, 0.25], ["In", "16a", 0, 0, 0], ["In", "24d", 0.375, 0, 0.25], ["S", "96h", 0.0241, 0.0636, 0.6509]], "relaxed_in": "r²SCAN+rVV10", "starting_structure": "a calculated one from the Alexandria database"}, "ground_state": {"method": "r²SCAN+rVV10", "program": "our DFT code", "energy_above_hull_meV_per_atom": 74, "magnetic_order": "none"}, "notes_on_the_results": {"notes": ["Part of Bi 6p lies far down, among the s bands, which pull its lower mark down to −9.9 eV, and can pull its centre too, which comes out at −3.47 eV, so neither is given as a value.", "Part of In 5p lies far down, among the s bands, which pull its lower mark down to −12.6 eV, and can pull its centre too, which comes out at −5.70 eV, so neither is given as a value.", "The remaining notes are on the crystal's structure and ground state.", "Another structure of this formula, one from the Materials Project in space group C2/m, lies 71 meV per atom below the crystal.", "The ground state's band edges weren't searched for again with spin–orbit coupling, so its gap with that may be too wide."]}, "run_times": {"this_property": ["Our DFT code, r²SCAN+rVV10 single point with density of states (80 atoms, 3×3×3 k-mesh, 5×5×5 k-mesh for the density of states): 6.2 min on 16 vCPUs (Intel Xeon)."]}}